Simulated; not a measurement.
{"formula": "SmCo4B4", "space_group": "P4_2/n", "property": "orbital make-up of the electronic states", "method": {"name": "r²SCAN, with Löwdin's projections of the states", "program": "our DFT code", "known_error": "In our tests on 61 crystals, our DFT code and VASP agreed within 0.05 eV on a centre and 1 point on a share nine times in ten, but another choice of orbitals often changes a share by 10 to 60% of itself, and typically moves a centre by 0.1 eV, or by 0.3 for an early metal's d and 0.7 for a metal's p."}, "notes": ["Our DFT code projects the states on free atoms' orbitals, made orthogonal by Löwdin's method, and our own script averages over energy, so counts and shares are approximate.", "A shell's centre is the mean energy of the middle 80% of its filled states, over all its element's atoms, and its marks are the means around their 10% and 90% points. Its count includes its share of the bonds, so a formally empty shell has one too.", "Energies are from the Fermi level, and states are counted down to −12 eV, or −17 for Sm 5d and B 2p. A shell may have gaps between its marks, so its centre is a mean and needn't be a level. Weight in a distant band can pull a mark far out, and the centre too.", "Densities of states are of both spins, and are converged to about 5%, except beside narrow peaks and in dips. Those at the Fermi level are averaged over about 0.1 eV, so beside a steep edge they take in its tail.", "The rest of the states lies in shells that aren't named, such as most elements' outer s, or in no orbital, as between the atoms. Most metals' empty p shells aren't projected on, so their neighbours' counts and shares take in part of that weight.", "The d shell of Sm is wide enough to take in part of the neighbours' states, so its weight in the filled states and at the Fermi level can be too high.", "The remaining notes are on the crystal's structure and ground state.", "Sm is calculated as trivalent, with its 4f electrons held in the core, so their moment and levels are left out. Its PAW file is pslibrary's, regenerated with an added f projector that was set by agreement with VASP."], "caution": "The crystal's structure or ground state is in some doubt; see the notes after the results.", "structure": {"origin_choice": 2, "cell": {"a": 6.981, "c": 3.768}, "sites": [["Sm", "2a", 0.25, 0.25, 0.25], ["Co", "8g", 0.1083, 0.6342, 0.1439], ["B", "8g", 0.0467, 0.9119, 0.1469]], "relaxed_in": "r²SCAN", "starting_structure": "a calculated one from the Materials Project"}, "values": {"filled_shells": {"Sm 5d": {"electrons_per_atom": 2.2, "centre_eV": -3.76, "lower_mark_eV": -9.1, "upper_mark_eV": -0.9}, "Co 3d": {"electrons_per_atom": 7.8, "centre_eV": -2.47, "lower_mark_eV": -4.9, "upper_mark_eV": -0.8}, "B 2p": {"electrons_per_atom": 2.6, "centre_eV": -4.5, "lower_mark_eV": -8.0, "upper_mark_eV": -2.1}}, "states_at_the_fermi_level_per_eV_per_atom": 0.4, "mean_states_per_eV_per_atom_in_ranges_from_the_fermi_level": {"−1.5 to 0 eV": 0.75, "−0.3 to 0 eV": 0.42, "0 to 0.3 eV": 0.44, "0 to 1.5 eV": 0.5}, "shares_at_the_fermi_level_percent": {"Co 3d": 73, "B 2p": 13, "Sm 5d": 9, "the rest": 5}, "states_at_the_fermi_level_per_eV_per_atom_of_its_element": {"Sm 5d": 0.32, "Co 3d": 0.65, "B 2p": 0.12}}, "ground_state": {"method": "r²SCAN", "program": "our DFT code", "energy_above_hull_meV_per_atom": 0, "magnetic_order_without_4f_moments": "antiferromagnetic", "kind_of_order_is_decided_in_this_method": false}, "notes_on_the_results": {"notes": ["Within 1.5 eV of the Fermi level the density of states, per eV and atom and averaged over about 0.1 eV, is highest (1.27) at the lower end of that range. Within 1.5 eV of the Fermi level it is lowest (0.32) at +1.40 eV.", "The remaining notes are on the crystal's structure and ground state.", "One compound that might be among its lowest competing phases, Sm₁₁Co₄₀B₄₀ (from the Materials Project, space group P-42_1c, with 182 atoms in its primitive cell), went uncalculated, so the energy above the hull may be too low.", "Learned potentials relaxed some other structures of this formula and put them higher, and DFT didn't calculate them, so one may still be lower.", "The magnetic order is undecided, since the lowest states are too close to rank with confidence. DFT often gives a metal weak moments, outside its 4f shells, that the real one lacks, so this one's may not be real."]}, "run_times": {"this_property": ["Our DFT code, r²SCAN single point with density of states (36 atoms, 6×6×6 k-mesh, 11×11×11 k-mesh for the density of states, spin-polarised): 6.0 min on 16 vCPUs (AMD EPYC)."]}}